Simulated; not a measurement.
{"series": "Permittivity and gap: rutile TiO₂ with 2 Zn for Ti and 4 M for Ti in 12 formula units, in the lowest arrangement found, stress-free", "what_changes": "M", "about": "These values are gathered from the members' own records, and the series may have further members that aren't given here. A pair of members is compared in the methods that have both. The methods disagree on it if two put it in opposite orders, each by more than any stated margin, and it's otherwise too close to tell if one is within that margin. Signs are counted likewise. A percentage is null where the mean size is within the margin. Agreement between methods doesn't show that they're right.", "quantities": [{"quantity": "1000 over the mean static permittivity", "methods_and_checks": ["DFT in VASP at 0 K, in small ordered cells, from structures that the learned potential PET-MAD proposed. Each functional has its own relaxations. A ferroelectric cell's permittivity is that of one frozen domain. So a dopant or strain that makes it more polar can lower it here, and yet raise it at room temperature, by bringing the Curie point nearer. No such permittivity has a check against measurements. Of the checks against measurements that bear on such cells, r²SCAN+rVV10 passed 1 and missed 3, as the members' records say. It missed the check of changes with doping and alloying. A doped cell is one arrangement in one shape of cell, either of which can decide the sign of a change. Undoped rutile TiO₂ is much too soft here. Its permittivity in r²SCAN+rVV10 is about 270 along a and 440 along c, against a measured 90 and 167 at room temperature, and 115 and 251 at 4 K (Samara and Peercy). So it probably turns polar too readily with strain or dopants. In PBEsol even the stress-free crystal distorts, by its vibration at (½, ½, ¼), which the real one doesn't."], "members": [{"member": "Sb", "note": "As the cell repeats, its added Sb and Zn atoms form an endless network of sites under 4.7 Å apart.", "r²SCAN+rVV10": 35.6, "PBEsol": 32.1, "LDA": 36.4}, {"member": "Ta", "note": "As the cell repeats, its added Ta and Zn atoms form an endless network of sites under 4.7 Å apart.", "r²SCAN+rVV10": 8.5, "PBEsol": 6.2, "LDA": 10.2}], "agreement": {"margin": 0.5, "all methods": {"on_each_member's_sign": {"agree": 2, "disagree": 0}, "on_each_pair's_order": {"agree": 1, "disagree": 0}}, "PBEsol against r²SCAN+rVV10": {"on_each_member's_sign": {"agree": 2, "disagree": 0}, "on_each_pair's_order": {"agree": 1, "disagree": 0}, "mean_difference": -2.9, "mean_absolute_difference_as_percent_of_the_mean_size": 13.2, "mean_absolute_difference_in_changes_between_members_as_percent_of_their_mean_size": 4.4}, "LDA against r²SCAN+rVV10": {"on_each_member's_sign": {"agree": 2, "disagree": 0}, "on_each_pair's_order": {"agree": 1, "disagree": 0}, "mean_difference": 1.25, "mean_absolute_difference_as_percent_of_the_mean_size": 5.7, "mean_absolute_difference_in_changes_between_members_as_percent_of_their_mean_size": 3.3}}}, {"quantity": "the permittivity between fields of ±1 MV/cm along the most polarisable axis", "methods_and_checks": ["DFT in VASP at 0 K, in small ordered cells, from structures that the learned potential PET-MAD proposed. Each functional has its own relaxations. Of the checks against measurements that bear on such cells, r²SCAN+rVV10 passed none and missed 1, as the members' records say. A doped cell is one arrangement in one shape of cell, either of which can decide the sign of a change."], "members": [{"member": "Sb", "note": "As the cell repeats, its added Sb and Zn atoms form an endless network of sites under 4.7 Å apart.", "r²SCAN+rVV10": 38.7, "PBEsol": 43.9, "LDA": 36.9}, {"member": "Ta", "note": "As the cell repeats, its added Ta and Zn atoms form an endless network of sites under 4.7 Å apart.", "r²SCAN+rVV10": 116.0, "PBEsol": 143.0, "LDA": 101.0}], "agreement": {"margin": 3.0, "all methods": {"on_each_member's_sign": {"agree": 2, "disagree": 0}, "on_each_pair's_order": {"agree": 1, "disagree": 0}}, "PBEsol against r²SCAN+rVV10": {"on_each_member's_sign": {"agree": 2, "disagree": 0}, "on_each_pair's_order": {"agree": 1, "disagree": 0}, "mean_difference": 16.1, "mean_absolute_difference_as_percent_of_the_mean_size": 20.8, "mean_absolute_difference_in_changes_between_members_as_percent_of_their_mean_size": 28.2}, "LDA against r²SCAN+rVV10": {"on_each_member's_sign": {"agree": 2, "disagree": 0}, "on_each_pair's_order": {"agree": 1, "disagree": 0}, "mean_difference": -8.4, "mean_absolute_difference_as_percent_of_the_mean_size": 10.9, "mean_absolute_difference_in_changes_between_members_as_percent_of_their_mean_size": 17.1}}}, {"quantity": "the gap, in eV", "methods_and_checks": ["DFT in VASP at 0 K, in small ordered cells, from structures that the learned potential PET-MAD proposed. Each functional has its own relaxations, but for the hybrids and any G₀W₀, which are on the r²SCAN+rVV10 structures. Of the checks against measurements that bear on such cells, HSE06 passed 1 and missed none, as the members' records say. A doped cell is one arrangement in one shape of cell, either of which can decide the sign of a change."], "members": [{"member": "Sb", "note": "As the cell repeats, its added Sb and Zn atoms form an endless network of sites under 4.7 Å apart.", "r²SCAN+rVV10": 2.15, "PBEsol": 1.61, "LDA": 1.66, "HSE06": 3.34, "dielectric-dependent hybrid": 3.34}, {"member": "Ta", "note": "As the cell repeats, its added Ta and Zn atoms form an endless network of sites under 4.7 Å apart.", "r²SCAN+rVV10": 2.59, "PBEsol": 2.2, "LDA": 2.2, "HSE06": 3.81, "dielectric-dependent hybrid": 3.61}], "agreement": {"margin": 0.02, "all methods": {"on_each_member's_sign": {"agree": 2, "disagree": 0}, "on_each_pair's_order": {"agree": 1, "disagree": 0}}, "PBEsol against r²SCAN+rVV10": {"on_each_member's_sign": {"agree": 2, "disagree": 0}, "on_each_pair's_order": {"agree": 1, "disagree": 0}, "mean_difference": -0.465, "mean_absolute_difference_as_percent_of_the_mean_size": 19.6, "mean_absolute_difference_in_changes_between_members_as_percent_of_their_mean_size": 34.1}, "LDA against r²SCAN+rVV10": {"on_each_member's_sign": {"agree": 2, "disagree": 0}, "on_each_pair's_order": {"agree": 1, "disagree": 0}, "mean_difference": -0.44, "mean_absolute_difference_as_percent_of_the_mean_size": 18.6, "mean_absolute_difference_in_changes_between_members_as_percent_of_their_mean_size": 22.7}, "HSE06 against r²SCAN+rVV10": {"on_each_member's_sign": {"agree": 2, "disagree": 0}, "on_each_pair's_order": {"agree": 1, "disagree": 0}, "mean_difference": 1.21, "mean_absolute_difference_as_percent_of_the_mean_size": 50.8, "mean_absolute_difference_in_changes_between_members_as_percent_of_their_mean_size": 6.8}, "dielectric-dependent hybrid against r²SCAN+rVV10": {"on_each_member's_sign": {"agree": 2, "disagree": 0}, "on_each_pair's_order": {"agree": 1, "disagree": 0}, "mean_difference": 1.1, "mean_absolute_difference_as_percent_of_the_mean_size": 46.6, "mean_absolute_difference_in_changes_between_members_as_percent_of_their_mean_size": 38.6}}}]}